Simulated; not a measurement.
{"formula": "CaB4S7", "space_group": "Pmn2_1", "property": "point defect", "of": {"defect": "interstitial Ca"}, "method": {"name": "HSE06 supercell at one k-point, with the atoms held where r²SCAN left them after a search in PBEsol, and corrected for its size", "program": "VASP 6.6.1, with our DFT code for the band gap and the permittivities, and pydefect 0.10.1 for the correction"}, "notes": ["Charges from +2 to −4 were calculated, in a supercell of 96 atoms whose images lie 10.9 Å apart. There, at one mean-value k-point, away from Γ, VASP relaxed 17 defect structures with PBEsol, and then, with r²SCAN, the best at each charge that the defect held. A relaxation stops, often at its first step in the second functional, once it is predicted to gain under 4 meV more in the first or 8 meV in the second, and that gain is counted. One that runs out of steps may have up to 50 meV left. The size correction (after Kumagai and Oba) uses a static permittivity of 11.1 to 17.9 by axis.", "Only its likeliest places were calculated, so a lower one may have been missed. Only the nearest neighbours are listed, so longer bonds may be left out.", "The remaining notes are on the crystal's structure and ground state.", "The gap in r²SCAN is typically 20 to 30% too narrow, by our tests."], "caution": "Some of these results are doubtful; see the notes after them.", "structure": {"cell": {"a": 13.165, "b": 5.469, "c": 5.27}, "sites": [["Ca", "2a", 0, 0.1569, 0], ["B", "4b", 0.1228, 0.6694, 0.3721], ["B", "4b", 0.2475, 0.1744, 0.389], ["S", "2a", 0, 0.8238, 0.4878], ["S", "4b", 0.1232, 0.3328, 0.4668], ["S", "4b", 0.1255, 0.7124, 1.0106], ["S", "4b", 0.2402, 0.8385, 0.5111]], "relaxed_in": "r²SCAN", "starting_structure": "a calculated one from the Alexandria database"}, "values": {"host_band_gap_eV": 3.77, "stable_charges": null, "transition_levels": null}, "ground_state": {"method": "r²SCAN", "program": "our DFT code", "energy_above_hull_meV_per_atom": 43, "magnetic_order": "none"}, "notes_on_the_results": {"notes": ["VASP then ran HSE06 on seven of the defect's structures and on the perfect cell, with the atoms held. Those are the states that were stable in r²SCAN or might become so, and the hybrid hasn't tested any other charge. The valence-band top is the perfect cell's highest level, moved by r²SCAN's step from its k-point to the true top, and the gap of 3.8 eV is HSE06's by our DFT code.", "The study in r²SCAN has these doubts. The closed shell at a charge of 0 came out unstable beside a stable open one, from whose structure it wasn't started. So a lower form or spin of it may have been missed, and its energy and levels aren't settled. A charge more negative than 0 would be unusual for this defect, and isn't counted. Whether a charge more negative than 0 is stable isn't known, since that turns on an energy that this method can't give. The hybrid ran only on its structures, so a level beside a charge of 0 and −1 isn't settled here either.", "As the Fermi level rises through the gap, the defect's charge seems to go from +2 to −1, then −2, then −4. (+2/−1) isn't settled, and came out 2.72 eV above the valence-band top and 1.05 eV below the conduction-band bottom. It takes more than one electron at once (negative U), and there the charge +1 lies 0.08 eV higher and 0 lies 1.08 eV higher. (−1/−2) isn't settled, and came out 3.16 eV above the valence-band top and 0.61 eV below the conduction-band bottom. (−2/−4) isn't settled, and came out 3.72 eV above the valence-band top and 0.05 eV below the conduction-band bottom. It takes more than one electron at once, but there the charge −3 lies 0.04 eV higher, so near that a negative U isn't shown.", "Counting from the valence-band top, the study from r²SCAN's energies, in the same gap, has (+2/−1) at 2.70 eV; (−1/−2) at 3.17 eV; (−2/−3) at 3.70 eV; (−3/−4) at 3.70 eV. Not all of that study's levels are settled.", "At a charge of +2, it has 5 S at 2.61 to 2.65 Å, 1 Ca at 2.89 Å and 2 B at 3.09 Å, and one Ca atom has moved 1.0 Å away from it. At a charge of −1, with one unpaired electron and 54% of the atoms' spin on one B, it has 5 S at 2.58 to 2.70 Å, 1 B at 2.72 Å and 1 Ca at 2.95 Å, and one Ca atom has moved 1.3 Å away from it. At a charge of −2, it has 5 S at 2.59 to 2.70 Å, 1 B at 2.71 Å and 1 Ca at 2.95 Å, and one Ca atom has moved 1.2 Å away from it. At a charge of −4, it has 5 S at 2.56 to 2.71 Å and 3 B at 2.70 to 3.11 Å, and one B atom has moved 1.3 Å towards it.", "That near the conduction-band bottom, and at so high a charge, (−2/−4) may not lie in the gap at all, given the error of the correction for the cell's size. At a charge of −1 or −2 or −4 the defect has more electrons than its kind usually holds. The extra electrons may be trapped on the host's atoms beside it, and no run shows whether they would be lower if trapped far away.", "HSE06 often makes so wide a gap too narrow, by a few tenths of an eV or, in the widest, by over 2 eV, so levels may lie further from one edge or both than is given, and one just inside the true gap may be missed."], "on_the_method": {"known_error": "This sort of defect wasn't checked systematically, but donors' levels deeper than 0.1 eV were 0.3 eV from measured ones on average, and anion vacancies' 0.5 eV."}}, "run_times": {"this_property": ["Our DFT code, r²SCAN single point (24 atoms, 36 k-points): 22 s on 4 vCPUs (Intel Xeon).", "Our DFT code, HSE06 single point with band energies (24 atoms, 18 k-points, bands at 6 k-points): 99 s on 16 vCPUs (AMD EPYC).", "Our DFT code, r²SCAN single point with band energies (24 atoms, 64 k-points, bands at 4 k-points): 52 s on 4 vCPUs (Intel Xeon).", "Our DFT code, r²SCAN DFPT Γ-point phonons, permittivity and Born charges with their ground state (24 atoms, 36 k-points, further k-points of its own for the field's response): 71 s on 16 vCPUs (AMD EPYC).", "Our DFT code, r²SCAN DFPT Γ-point phonons with their ground state (24 atoms, 100 k-points): 90 s on 16 vCPUs (AMD EPYC).", "pydefect, finite-size charge corrections, 26 runs: 2 to 5 s each on 4 vCPUs (AMD EPYC), summing to 77 s.", "Its runs, timed or not, include those on the perfect crystal, and the semilocal search for the defect's structures."]}}